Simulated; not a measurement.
{"formula": "YTiPt6", "space_group": "P4/mmm", "property": "electron–phonon coupling and superconductivity", "method": {"name": "Harmonic phonons and their coupling to the electrons by linear response in PBEsol, with spin–orbit coupling, and then the isotropic Eliashberg equations, with an assumed μ* of 0.13, the conventional value (arXiv:cond-mat/9604124), which we take at the phonons' root mean square energy", "program": "dft", "known_error": "In our tests on 11 heavy superconductors it gave 0.4 to 3.4 times the measured transition temperatures, and typically 0.8 times."}, "notes": ["The mesh of phonons stands for a supercell 11 Å wide. The electrons' smearing of 0.4 eV, with which the phonons were calculated, can hide a weak charge-density wave. For the sums over the Fermi surface, the phonons and their coupling were interpolated onto a much denser mesh.", "A transition temperature of zero means that none was found down to 0.1 K.", "It's in PBEsol since we don't run r²SCAN's linear response with spin–orbit coupling."], "caution": "Some of these results are doubtful; see the notes after them.", "values": {"electron_phonon_coupling_lambda": 0.17, "lambda_by_the_element_that_moves": {"Y": 0.01, "Ti": 0.01, "Pt": 0.15}, "three_lowest_branches_share_of_lambda_percent": 25, "most_strongly_coupled_share_of_the_zone_that_gives_half_of_lambda_percent": 43, "superconducting_temperature_K": 0.0, "superconducting_temperature_at_other_mu_star_K": {"0.10": 0, "0.16": 0}, "superconducting_temperature_anisotropic_K": 0.0, "sommerfeld_coefficient_with_phonon_enhancement_mJ_per_K2_per_mol_of_formula_units": 9.9, "states_of_both_spins_at_fermi_level_per_eV_per_atom": 0.45, "plasma_energy_eV": 3.2, "root_mean_square_fermi_speed_1e6_m_per_s": 0.37, "coupling_weighted_logarithmic_mean_phonon_energy_meV": 13, "coupling_weighted_root_mean_square_phonon_energy_meV": 16, "lambda_times_mean_square_phonon_energy_meV2": 42, "phonon_energy_below_which_half_of_lambda_lies_meV": 14, "highest_phonon_energy_meV": 30}, "structure": {"cell": {"a": 4.009, "c": 8.015}, "sites": [["Y", "1a", 0, 0, 0], ["Ti", "1b", 0, 0, 0.5], ["Pt", "1c", 0.5, 0.5, 0], ["Pt", "1d", 0.5, 0.5, 0.5], ["Pt", "4i", 0, 0.5, 0.2664]], "relaxed_in": "r²SCAN", "starting_structure": "a calculated one from the Alexandria database"}, "ground_state": {"method": "r²SCAN", "program": "dft", "energy_above_hull_meV_per_atom": 0, "magnetic_order": "none"}, "notes_on_the_results": {"notes": ["The values aren't for the structure given, but for the one to which it relaxes again in PBEsol without spin–orbit coupling, where its volume is 2.0% smaller.", "With an eighth of the points on the mesh for the Fermi surface, λ comes out within 1%. The density of states on the mesh for the Fermi surface is 4% below the converged one, so λ is probably about as much too low. The figure that is given for the states at the Fermi level is the converged one, and not the mesh's. The phonons' own mesh wasn't refined. At q = (0, 0, 0.5), q = (0.5, 0, 0.5) and q = (0.5, 0.5, 0.5) in the reciprocal axes of the cell that is given, where a distortion would double the primitive cell, the phonons are merely interpolated, so an instability there could be missed."]}, "run_times": {"this_property": ["PBEsol single point, 2 runs (8 atoms): 6 s (64 k-points) and 15 s (810 k-points) on 4 vCPUs (Intel Xeon).", "PBEsol relaxation (8 atoms, 294 k-points, 5 steps): 18 s on 4 vCPUs (Intel Xeon).", "PBEsol+SOC DFPT electron–phonon coupling with its ground state, Boltzmann resistivity and Eliashberg equations (8 atoms, 216 k-points, 8-point q-mesh, 4,096-point fine k- and q-mesh): 79 min on 60 vCPUs (Intel Xeon).", "Together these used 79 vCPU-hours."]}}